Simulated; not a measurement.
{"formula": "C14H26Cl8Cu2N4O2", "space_group": "P-1", "property": "relaxed structure and formation energy", "method": {"name": "r²SCAN+rVV10", "program": "dft", "known_error": "On molecular and organic crystals with hydrogen in our tests, none with a Hubbard U, it put 14 formation energies 0.1 eV per atom below their measured enthalpies, and made volumes 5% too small, on average. Its competing phases and elements may have used any of our builds. Put on one zero, their energies agreed within 0.13 meV per atom in nine of ten, but about one magnetic run in fifty ended in another state."}, "notes": ["The hull is built from a list of measured and predicted phases of these elements, in the same method. Most of those were relaxed by a learned potential and then loosely by DFT, which in a few left the potential's cell as it was.", "The formula unit of a net moment is CuC₇ON₂H₁₃Cl₄.", "In our tests the cohesive energies of 22 transition metals missed by 0.4 eV per atom on average, and a compound carries its elements' errors in proportion.", "The formation energy leaves out zero-point energy, which matters with so much hydrogen, and in our tests those of compounds rich in N–H bonds lay 0.06 to 0.19 eV per atom below their measured enthalpies.", "The cohesive energy is relative to free atoms, and not to free molecules.", "An organic compound can lie far above the hull and still keep, since its bonds change only over high barriers.", "The groups are judged by their atoms' distances, and leave out bonds to metals.", "A label such as N1 counts that element's sites, in the structure's order.", "The formation energy is relative to N₂ molecules, H₂ molecules, fcc Cu, graphite, O₂ molecules and Cl₂ molecules.", "Our list of phases has no other structure of this formula, so none was compared.", "r²SCAN binds monovalent Cu in oxides too weakly against divalent Cu and the metal, by about 0.1 eV for each Cu atom in our test against measurement. So it makes Cu₂O unstable against CuO and Cu, though the real one is stable. r²SCAN binds monovalent Cu in halides too weakly against divalent Cu and the metal, by 0.3 to 0.5 eV for each Cu atom in our tests against measurement. So it makes the real CuCl, CuBr and CuI unstable, and halides with less Cu too stable.", "Without a U, the gap in r²SCAN+rVV10 of a compound with moments on an open d shell can be several times too narrow.", "r²SCAN+rVV10 can choose the wrong magnetic order, or give one to a crystal that really has none."], "caution": "Some of these results are doubtful; see the notes after them.", "values": {"formation_energy_eV_per_atom": -0.403, "energy_above_hull_meV_per_atom": 141, "cohesive_energy_eV_per_atom": 4.19, "band_gap_eV": 1.3, "gap_is_direct": true, "least_direct_gap_eV": 1.3, "density_g_per_cm3": 1.89, "volume_Å3_per_atom": 10.89, "magnetic_order": "antiferromagnetic", "kind_of_order_is_decided_in_this_method": false, "net_moment_μB_per_formula_unit": 0.0, "covalent_groups_of_non_metals_per_formula_unit": {"C14H22N4": 1, "H2O": 2}, "dimensions_of_bonding": 0, "is_polar": false, "nearest_neighbours_Å": {"H–O": 0.99, "N–H": 1.03, "H–C": 1.08, "C–C": 1.38, "Cu–O": 2.0, "H–Cl": 2.03, "Cu–Cl": 2.26}, "neighbours": {"N1": "1 H at 1.03 Å and 2 C at 1.34 Å (C–N–C 123°)", "N2": "2 H at 1.03 and 1.04 Å (105° apart) and 2 C at 1.49 Å (C–N–C 117°)", "H1, H2, H3, H4, H5, H8, H11 and H12": "1 C at 1.08 to 1.10 Å", "H6 and H9": "1 O at 0.99 Å, facing 1 Cl at 2.03 to 2.09 Å (O–H···Cl 173 to 176°)", "H7": "1 N at 1.03 Å, facing 1 Cl at 2.34 Å (N–H···Cl 140°)", "H10": "1 N at 1.03 Å, facing 1 O at 2.15 Å (N–H···O 134°)", "H13": "1 N at 1.04 Å, facing 1 Cl at 2.10 Å (N–H···Cl 166°)", "Cu": "1 O at 2.00 Å and 4 Cl (1 at 2.26, 1 at 2.31 and 2 at 2.41 Å) [CuOCl₄ trigonal bipyramid]", "C1 and C7": "1 H at 1.08 Å, 1 N at 1.34 Å and 1 C at 1.38 Å (N–C–C 120°)", "C2 and C6": "2 H at 1.09 to 1.10 Å (108 to 109° apart), 1 N at 1.49 Å and 1 C at 1.50 to 1.51 Å (N–C–C 111 to 114°)", "C3": "3 C (1 at 1.39, 1 at 1.40 and 1 at 1.50 Å)", "C4 and C5": "1 H at 1.08 Å and 2 C at 1.38 to 1.40 Å (C–C–C 119°)", "O": "2 H at 0.99 Å (106° apart) and 1 Cu at 2.00 Å", "Cl1, Cl2 and Cl3": "1 H at 2.03 to 2.10 Å (bonded to another atom) and 1 Cu at 2.26 to 2.41 Å", "Cl4": "1 Cu at 2.31 Å"}, "lowest_mixture_of_other_formulas": [{"formula": "NH4Cl", "space_group": "P-43m", "share_of_atoms": 0.429, "formation_energy_eV_per_atom": -0.706, "structure_is_from": "the Materials Project"}, {"formula": "C", "share_of_atoms": 0.229}, {"formula": "CH4", "space_group": "I-43m", "share_of_atoms": 0.104, "formation_energy_eV_per_atom": -0.258, "structure_is_from": "the Materials Project"}, {"formula": "(H3O)Cl", "space_group": "R3m", "share_of_atoms": 0.089, "formation_energy_eV_per_atom": -0.969, "structure_is_from": "the Materials Project"}, {"formula": "Cu3Cl4", "space_group": "I-42m", "share_of_atoms": 0.083, "formation_energy_eV_per_atom": -0.725, "structure_is_from": "OQMD"}, {"formula": "(H3O)Cl·2H2O", "space_group": "Cc", "share_of_atoms": 0.066, "formation_energy_eV_per_atom": -1.036, "structure_is_from": "the Materials Project"}], "energy_above_that_mixture_meV_per_atom": 141}, "structure": {"cell": {"a": 6.233, "b": 9.046, "c": 11.51, "alpha": 72.93, "beta": 88.43, "gamma": 79.61}, "sites": [["N", "2i", 0.1243, 0.2914, 0.0304], ["N", "2i", 0.2546, 0.8566, 0.5734], ["H", "2i", 0.0069, 0.0087, 0.6311], ["H", "2i", 0.0757, 0.6774, 0.5807], ["H", "2i", 0.0877, 0.8426, 1.003], ["H", "2i", 0.1473, 0.4403, 0.2605], ["H", "2i", 0.1697, 0.0998, 0.5127], ["H", "2i", 0.145, 0.7348, 0.319], ["H", "2i", 0.2069, 0.2872, 0.9522], ["H", "2i", 0.2868, 0.8471, 0.8116], ["H", "2i", 0.2845, 0.5914, 0.4167], ["H", "2i", 0.3204, 0.8446, 0.4927], ["H", "2i", 0.3295, 0.4291, 0.0663], ["H", "2i", 0.3349, 0.6146, 0.6546], ["H", "2i", 0.3808, 0.8782, 0.6205], ["Cu", "2i", 0.4512, 0.2443, 0.7041], ["C", "2i", 0.0444, 0.7842, 0.94], ["C", "2i", 0.0832, 0.0015, 0.5462], ["C", "2i", 0.0834, 0.7044, 0.7587], ["C", "2i", 0.0885, 0.3773, 0.2049], ["C", "2i", 0.1528, 0.7829, 0.8344], ["C", "2i", 0.1867, 0.7045, 0.6399], ["C", "2i", 0.1918, 0.3722, 0.0987], ["O", "2i", 0.2711, 0.7058, 0.3762], ["Cl", "2i", 0.1371, 0.1823, 0.791], ["Cl", "2i", 0.2915, 0.3591, 0.5019], ["Cl", "2i", 0.4091, 0.0209, 0.299], ["Cl", "2i", 0.4835, 0.6375, 0.1514]], "relaxed_in": "r²SCAN+rVV10", "before_relaxation": {"source": "a measured one from the Crystallography Open Database", "space_group": "P-1", "cell": {"a": 6.367, "b": 9.14, "c": 11.614, "alpha": 74.55, "beta": 88.02, "gamma": 80.64}, "sites": [["N", "2i", 0.1193, 0.2885, 0.0304], ["N", "2i", 0.2453, 0.8635, 0.5732], ["H", "2i", 0.0007, 0.0094, 0.6194], ["H", "2i", 0.0858, 0.684, 0.5901], ["H", "2i", 0.0941, 0.8348, 0.9943], ["H", "2i", 0.1394, 0.417, 0.2578], ["H", "2i", 0.1435, 0.0942, 0.5189], ["H", "2i", 0.1689, 0.7311, 0.324], ["H", "2i", 0.1839, 0.2876, 0.9643], ["H", "2i", 0.2683, 0.8373, 0.8164], ["H", "2i", 0.2778, 0.5956, 0.3997], ["H", "2i", 0.3012, 0.8531, 0.504], ["H", "2i", 0.3059, 0.4145, 0.0788], ["H", "2i", 0.3095, 0.6346, 0.6529], ["H", "2i", 0.3482, 0.8817, 0.6149], ["Cu", "2i", 0.4412, 0.2534, 0.7017], ["C", "2i", 0.0478, 0.7851, 0.942], ["C", "2i", 0.0772, 0.0029, 0.5468], ["C", "2i", 0.0799, 0.7138, 0.7581], ["C", "2i", 0.0916, 0.3642, 0.2082], ["C", "2i", 0.151, 0.787, 0.8359], ["C", "2i", 0.1834, 0.7126, 0.6395], ["C", "2i", 0.1901, 0.3632, 0.1015], ["O", "2i", 0.2813, 0.6984, 0.3758], ["Cl", "2i", 0.128, 0.1936, 0.7844], ["Cl", "2i", 0.297, 0.356, 0.5022], ["Cl", "2i", 0.4193, 0.0119, 0.3005], ["Cl", "2i", 0.4971, 0.6291, 0.1537]]}}, "measured": ["Measured at 293 K: a = 6.367 Å, b = 9.140 Å, c = 11.614 Å, α = 74.55°, β = 88.02° and γ = 80.64° (Li et al., CrystEngComm, 2024; COD 7247849). The relaxed volume is 5.1% smaller. In the measured cell, the relaxed fractional coordinates put every atom but H within 0.12 Å of its measured place, and every H within 0.24 Å. A measured place of H is often rough, above all where it was found with X-rays, which hardly see H and put it too near the atom that it is bonded to."], "notes_on_the_results": {"notes": ["DFT reaches this structure both by itself and after a learned potential has taken the relaxation's first steps. No distortion of lower symmetry was looked for, except any that an order of spins or orbitals brings, so the crystal may be unstable against one.", "The lowest orders that were compared lie within 1 meV per magnetic atom of each other, so in this method the crystal would order only below about 10 K, if at all, unless other pairs of spins couple more strongly.", "Its volume ends 5% smaller than in the measured structure from which it began. The calculation leaves out thermal and zero-point expansion.", "The strongest bonds, judged by their lengths, form separate C₁₄H₂₂N₄ and CuOH₂Cl₄ groups, and the shortest contact between those is H–Cl at 2.03 Å. That joins two of one kind of part, and not parts of different kinds. Between atoms other than H it is N–O at 2.96 Å.", "The magnetic order is undecided, since the lowest states are too close to rank with confidence.", "The gap depends on the order: in r²SCAN+rVV10 and on the same k-points, another state, with a net moment of 1.0 μB per formula unit, has a gap that is 0.06 eV narrower.", "The band gap is direct, at the zone-boundary point k = (0, 0, 0.5). The conduction bands are as low at the zone-boundary point k = (0, 0.5, 0.5), to within 0.01 eV. Here k is in the reciprocal axes of the conventional cell."]}, "run_times": {"relaxation_and_ground_state": ["The learned potential PET-MAD, first guess at the structure, which DFT may not use (56 atoms): 31 s on 4 vCPUs (AMD EPYC).", "r²SCAN+rVV10 single point, 24 runs: from 7 s (56 atoms, 12 k-points, spin-polarised, light settings) to 27 s (112 atoms, 9 k-points, spin-polarised, light settings) on 16 vCPUs, summing to 5.8 min.", "r²SCAN+rVV10 relaxation, 4 runs (56 atoms, spin-polarised): from 31 s (12 k-points, 8 steps) to 2.1 min (72 k-points, 2 steps) on 16 vCPUs, summing to 4.3 min.", "r²SCAN+rVV10 single point with band energies, 2 runs (56 atoms, 72 k-points, spin-polarised): 96 s (bands at 82 k-points) and 1.8 min (bands at 53 k-points) on 16 vCPUs (AMD EPYC).", "Together these used 3.6 vCPU-hours."]}}